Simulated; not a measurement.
{"formula": "La3YFe4O12", "space_group": "Pm", "property": "band gap", "method": {"name": "HSE06, without phonons or spin–orbit coupling", "program": "dft", "known_error": "In our tests on 44 magnetic insulators of 3d metals, HSE06 missed the measured gap, mostly an edge of absorption, by 0.7 eV on average, and was usually too wide."}, "notes": ["Excitations within a partly filled d shell can absorb light far below this gap.", "Coordinates of k are in the reciprocal axes of the conventional cell.", "The remaining notes are on the crystal's structure and ground state.", "r²SCAN+U can choose the wrong magnetic order, or give one to a crystal that really has none."], "values": {"band_gap_eV": 3.64, "gap_type": "direct", "valence_top_at": "zone-boundary point k = (0.5, 0.5, 0)", "conduction_bottom_at": "zone-boundary point k = (0.5, 0.5, 0)", "least_direct_gap_eV": 3.64, "sizes_of_the_largest_moments_within_atomic_spheres_μB": {"Fe": 3.98}}, "structure": {"cell": {"a": 5.491, "b": 7.82, "c": 5.6, "beta": 90.28}, "sites": [["La", "1a", 0, 0, 0], ["La", "1a", 0.482, 0, 0.4927], ["La", "1b", 0.5008, 0.5, 0.5758], ["Y", "1b", 0.9776, 0.5, 0.0934], ["Fe", "2c", 0.4905, 0.2543, 0.0345], ["Fe", "2c", 0.9941, 0.2531, 0.539], ["O", "1a", 0.5683, 0, 0.0482], ["O", "1a", 0.9138, 0, 0.5571], ["O", "1b", 0.0713, 0.5, 0.497], ["O", "1b", 0.3842, 0.5, 0.0163], ["O", "2c", 0.2043, 0.2092, 0.2464], ["O", "2c", 0.2879, 0.21, 0.741], ["O", "2c", 0.7092, 0.2965, 0.3187], ["O", "2c", 0.7917, 0.305, 0.8344]], "relaxed_in": "r²SCAN+U (U = 2.5 eV on Fe)", "starting_structure": "a guess, made by putting other elements into another crystal's structure, and relaxing or resizing it with learned potentials"}, "ground_state": {"method": "r²SCAN+U", "program": "dft", "energy_above_hull_meV_per_atom": 12, "band_gap_eV": 2.68, "magnetic_order": "antiferromagnetic"}, "run_times": {"this_property": ["HSE06 single point with band energies (20 atoms, 36 k-points, bands at 7 k-points, spin-polarised): 2.0 min on 16 vCPUs (AMD EPYC)."]}}